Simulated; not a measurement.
{"formula": "CaTiN2", "space_group": "Pmmn", "property": "orbital make-up of the electronic states", "method": {"name": "r²SCAN, with Löwdin's projections of the states", "program": "our DFT code", "known_error": "In our tests on 61 crystals, our DFT code and VASP agreed within 0.05 eV on a centre and 1 point on a share nine times in ten, but another choice of orbitals often changes a share by 10 to 60% of itself, and typically moves a centre by 0.1 eV, or by 0.3 for an early metal's d and 0.7 for a metal's p."}, "notes": ["Our DFT code projects the states on free atoms' orbitals, made orthogonal by Löwdin's method, and our own script averages over energy, so counts and shares are approximate.", "A shell's centre is the mean energy of the middle 80% of its filled states, over all its element's atoms, and its marks are the means around their 10% and 90% points. Its count includes its share of the bonds, so a formally empty shell has one too.", "What a shell has below the lowest energy that is counted, as in the 2s bands of N, O and F, is left out, so its count can be short.", "Energies are from the valence-band top, and states are counted down to −12 eV. A shell may have gaps between its marks, so its centre is a mean and needn't be a level. Weight in a distant band can pull a mark far out, and the centre too.", "The shares of the highest filled and the lowest empty state are means over any states that are degenerate with them. Those within 0.3 eV can differ, since a flatter band nearby can outweigh that state.", "The rest of the states lies in shells that aren't named, such as most elements' outer s, or in no orbital, as between the atoms. Most metals' empty p shells aren't projected on, so their neighbours' counts and shares take in part of that weight.", "The empty d shell of Ca is projected on for the shares, and not for the counts.", "The d shell of Ca is wide enough to take in part of the neighbours' states, so its weight in the filled states can be too high."], "structure": {"origin_choice": 2, "cell": {"a": 3.633, "b": 3.905, "c": 7.531}, "sites": [["Ca", "2a", 0.25, 0.25, 0.1503], ["Ti", "2a", 0.25, 0.25, 0.5926], ["N", "2a", 0.25, 0.25, 0.8361], ["N", "2b", 0.25, 0.75, 0.5249]], "relaxed_in": "r²SCAN", "starting_structure": "a measured one from the Crystallography Open Database"}, "values": {"filled_shells": {"Ti 3d": {"electrons_per_atom": 2.3, "centre_eV": -2.98, "lower_mark_eV": -4.5, "upper_mark_eV": -1.4}, "N 2p": {"electrons_per_atom": 4.4, "centre_eV": -2.36, "lower_mark_eV": -4.3, "upper_mark_eV": -0.9}}, "shares_within_0.3_eV_of_the_valence_band_top_percent": {"N 2p": 91, "Ti 3d": 3, "Ca 3d": 3, "the rest": 3}, "shares_within_0.3_eV_of_the_conduction_band_bottom_percent": {"Ti 3d": 91, "N 2p": 7, "Ca 3d": 1, "the rest": 1}, "shares_of_the_highest_filled_state_percent": {"N 2p": 97, "Ca 3d": 1, "the rest": 2}, "shares_of_the_lowest_empty_state_percent": {"Ti 3d": 98, "Ca 3d": 1, "the rest": 1}}, "ground_state": {"method": "r²SCAN", "program": "our DFT code", "energy_above_hull_meV_per_atom": 0, "magnetic_order": "none"}, "notes_on_the_results": {"notes": ["The remaining notes are on the crystal's structure and ground state.", "At its size, the gap in r²SCAN is typically 20 to 40% too narrow, by our tests, and can be under half the real one."]}, "run_times": {"this_property": ["Our DFT code, r²SCAN single point with density of states, 2 runs (8 atoms, 196 k-points, 1,680-point k-mesh for the density of states): 5 to 13 s each on 16 vCPUs (AMD EPYC).", "Of these, the runs added for the analysis of the shells used 3.5 vCPU-minutes.", "Of these, the runs added for the analysis of the band edges used 80 vCPU-seconds."]}}